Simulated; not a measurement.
{"film": "amorphous In–Ga–Zn oxide (In:Ga:Zn = 1:2:1)", "defect": "one added H", "method": "Plane-wave PAW DFT in VASP 6.6.1, with the potentials In_d, Ga_d_GW, Zn, O and H, at 450 eV, in a periodic amorphous cell of about 72 metal atoms, made self-consistent at the one k-point (¼, ¼, ¼). Each run begins with a rough one in PBEsol, which in a charged cell gives a BRMIX warning, as it starts from neutral atoms. Every run is a single point at a structure that r²SCAN relaxed in our DFT code, in a cell that a learned potential had quenched. A defect's structure is a minimum from a search about one site. It needn't be the lowest there, nor its charge the stable one. The cell has one defect for about 100 O, and a uniform background cancels any charge. Its O are matched to the perfect film's by the least movement, which also names any vacant site, and a distance from the defect is from the nearest of that site and its H. r²SCAN and LAK are meta-GGAs, and HSE06 is a screened hybrid. A quadrupole coupling, as NMR sees it, is C_Q = eQV_zz/h, where V_zz is the largest principal value in size of the electric field gradient at the nucleus, with the atoms at rest and no spin. η is that tensor's asymmetry, from 0 to 1, and near 1 the sign of C_Q means little. Q is 2.85783 for ²H, −25.58 for ¹⁷O, 772 for ¹¹⁵In, 107 for ⁷¹Ga and 122 for ⁶⁷Zn, in mb (Pyykkö, Mol. Phys. 116, 1328, 2018), the last good to 8%. The cores are frozen, so their polarisation is left out. The atoms described are any H, any hydroxyl's O, the nearest metal to any H on metal and, where electrons are trapped, the nearby metal or pair of metals whose spheres gain most s electrons in r²SCAN. Beside an H, those must also match the metals that hold the electrons in our DFT code. If that leaves no O or no metal, the most changed one is added, which is that within 4 Å whose 1s level the defect moves most, up or down. In, Ga and Zn count as bonded to O within 2.65, 2.35 and 2.5 Å, and to H within 2.45, 2.2 and 2.25, and H to O within 1.3.", "film's_making": "The film is modelled by 8 cubic, periodic and stoichiometric cells of 171 atoms, with no surface and no hydrogen of their own. A learned potential cooled each from a melt, at 10 K/ps from 1,900 to 700 K, at no pressure. r²SCAN relaxed the cells to zero pressure, though a cube keeps a shear stress of about 1 GPa, and aged them: it put a vacancy (neutral, and +2) or a proton at each O, or a hydride beside each metal atom, relaxed, undid that and relaxed again, and kept any form that was over 0.04 eV lower with no O–O or metal–metal bond. A wider search can still find lower ones. A sputtered or ALD film isn't made so, and its structure may differ.", "known_errors": "Against PySCF's r²SCAN with all electrons in 11 small molecules, the gradients at In, Ga and Zn were on average 10 to 12% too small with the usual potentials, and 2 to 4% with semicore ones, which free the next s and p shells. With either they were about 4% too small at O, and 3% too large at H. In four cells of amorphous InGaZnO₄, semicore potentials raised In's by 10%, Ga's by 9% and Zn's by 4%. No value here is corrected for that. In five defects' cells with the usual potentials, a cutoff of 600 eV or four k-points moved an element's in r²SCAN by under 1% on average. No larger cell was tried, and no second code has repeated a film.", "lab_check": "Against seven measured couplings of Zn, Ga and O in crystalline oxides and hydroxides, r²SCAN's median miss was 20%, which misses our bar of 15%, LAK's 20% and HSE06's 18%. r²SCAN's were 20 to 26% too small at three Ga, 43% at the one Zn, and up to 17% too large at three O. With semicore potentials, which we tried afterwards, its median miss was 18%. We found none at In or H, or in a film.", "series": "Quadrupole couplings: added H atoms in amorphous In–Ga–Zn oxide (In:Ga:Zn = 1:2:1)", "cell": {"name": "cell 3, site 118", "atoms_with_no_defect": "In18 Ga36 Zn18 O99", "side_Å": 12.83, "film's_density_g/cm³": 5.66}, "charge": "+1", "hydrogen_is": "a hydroxyl", "atoms_within_4_Å_of_the_defect_or_described_below,_by_their_numbers_in_this_cell,_xyz_in_Å": "H 171: 0.00 0.00 0.00; O 84: 0.24 -0.60 0.75; O 110: 0.06 0.37 -1.64; Zn 69: -1.57 -1.20 1.28; Ga 50: 1.27 0.34 2.00; In 10: 2.07 0.66 -1.11; O 128: 1.61 1.68 0.76; O 118: -1.86 2.01 -0.21; Ga 49: -0.85 1.97 -1.75; In 7: -0.80 -1.45 -2.22; O 141: -2.25 -1.85 -0.56; O 139: 2.35 -1.45 -1.28; Ga 25: 1.60 -2.77 -0.28; O 105: -2.57 0.22 2.08; O 123: 0.01 -3.19 -1.30; O 158: 0.15 0.50 3.46; O 97: 0.40 3.26 -1.28; O 134: 1.69 -2.77 1.53; O 162: -1.19 -2.97 1.78; Ga 32: -1.54 1.27 3.21; O 136: 2.90 -0.34 2.45; Zn 62: -3.50 1.62 0.74", "nuclei": [{"nucleus": "²H of atom 171", "is": "a hydroxyl's H", "neighbours_(and_how_many_O_each_metal_has)": "nearest O at 0.987 and 1.69 Å; its O has Ga at 1.87 Å (4 O), Zn at 1.98 Å (4 O)", "C_Q_MHz": {"r²SCAN": 0.219, "LAK": 0.217, "HSE06": 0.22}, "η": {"r²SCAN": 0.12, "LAK": 0.12, "HSE06": 0.12}}, {"nucleus": "¹⁷O of atom 84", "is": "a hydroxyl's O", "neighbours_(and_how_many_O_each_metal_has)": "Ga at 1.87 Å (4 O), Zn at 1.98 Å (4 O); H at 0.987 Å", "from_the_defect_Å": 0.99, "in_the_perfect_film": "Ga at 1.86 Å (4 O), Zn at 1.97 Å (4 O), Ga at 2.14 Å (5 O), In at 2.37 Å (6 O)", "moved_from_there_Å": 0.48, "in_the_perfect_film_in_r²SCAN": {"C_Q_MHz": 4.24, "η": 0.42}, "C_Q_MHz": {"r²SCAN": -4.88, "LAK": -5.12, "HSE06": -4.94}, "η": {"r²SCAN": 0.74, "LAK": 0.66, "HSE06": 0.76}}, {"nucleus": "¹¹⁵In of atom 10", "is": "the most changed metal within 4 Å", "neighbours": "O at 2.07, 2.09, 2.14, 2.18 and 2.28 Å; nearest metal Ga at 2.88 Å", "from_the_defect_Å": 2.44, "in_the_perfect_film": "O at 2.07, 2.12, 2.15, 2.19, 2.37 and 2.47 Å; nearest metal Ga at 2.95 Å", "moved_from_there_Å": 0.25, "in_the_perfect_film_in_r²SCAN": {"C_Q_MHz": 232, "η": 0.95}, "C_Q_MHz": {"r²SCAN": 309, "LAK": 304, "HSE06": 325}, "η": {"r²SCAN": 0.86, "LAK": 0.87, "HSE06": 0.85}}], "other_atoms_within_4_Å": {"columns": "the atom (and its neighbours), its distance from the defect in Å, C_Q in MHz in the perfect film in r²SCAN, the same here in r²SCAN, LAK and HSE06, and η here in r²SCAN", "rows": ["O 110 (In2Ga) 1.69 4.92 4.60 4.28 4.84 0.37", "Zn 69 (4 O) 2.35 14.9 -24.4 -24.7 -25.5 0.52", "Ga 50 (4 O) 2.39 10.1 20.5 20.4 21.0 0.12", "O 128 (InGa2) 2.44 5.49 6.18 5.81 6.41 0.35", "O 118 (InGaZn) 2.75 5.47 5.54 5.19 5.73 0.40", "Ga 49 (4 O) 2.77 9.8 -11.8 -11.8 -12.4 0.22", "In 7 (5 O) 2.77 170 -166 -164 -175 0.81", "O 141 (In3Zn) 2.97 -2.71 -2.51 -2.29 -2.69 0.56", "O 139 (In2Ga) 3.04 4.24 4.95 4.61 5.19 0.66", "Ga 25 (4 O, was 5 O) 3.21 -25.4 24.9 25.1 25.8 0.76", "O 105 (GaZn3) 3.31 1.75 -2.10 -1.99 -2.21 0.60", "O 123 (In3Ga) 3.45 1.58 1.43 1.46 1.37 0.55", "O 158 (Ga3) 3.50 5.73 5.66 5.33 5.84 0.19", "O 97 (In2Ga) 3.52 3.75 3.53 3.35 3.67 0.52", "O 134 (InGa2) 3.59 6.64 6.38 6.02 6.58 0.30", "O 162 (InGaZn) 3.66 3.58 3.91 3.65 4.09 0.34", "Ga 32 (4 O) 3.78 7.0 5.1 5.2 5.3 0.85", "O 136 (InGa2) 3.81 5.25 5.34 4.94 5.60 0.36", "Zn 62 (5 O) 3.92 -18.4 -16.7 -17.0 -17.2 0.72"]}, "run_times": ["r²SCAN ground state, with core levels and field gradients, in VASP, 2 runs (171 to 172 atoms): 700 to 829 s each on 16 vCPUs (Intel Xeon).", "LAK ground state, with core levels and field gradients, in VASP (172 atoms): 647 s on 16 vCPUs (AMD EPYC).", "HSE06 ground state, with core levels and field gradients, in VASP (172 atoms): 2,749 s on 16 vCPUs (Intel Xeon)."]}